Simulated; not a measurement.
{"formula": "C18H11N3O2", "space_group": "P1", "property": "spin–orbit splittings at the band edges", "method": {"name": "r²SCAN with spin–orbit coupling", "program": "dft", "known_error": "In our tests on 11 semiconductors with no atom heavier than tellurium, r²SCAN's split-off energies were typically 5% under the measured ones (in Carrier and Wei, arXiv:cond-mat/0403409), while its gaps are usually too narrow, and its spin splittings have had only one test against measurement (Sakano et al., arXiv:1205.3005)."}, "notes": ["The bands, and so the gap, were made self-consistent with spin–orbit coupling, with no atom moved.", "Coordinates of k are in the reciprocal axes of the conventional cell."], "caution": "The crystal's structure or ground state is in some doubt; see the notes after the results.", "structure": {"cell": {"a": 6.067, "b": 8.456, "c": 14.005, "alpha": 85.55, "beta": 83.75, "gamma": 75.73}, "sites": [["C", "1a", 0, 0, 0], ["C", "1a", 0.0015, 0.7629, 0.8147], ["C", "1a", 0.0182, 0.511, 0.6167], ["C", "1a", 0.0345, 0.3615, 0.2378], ["C", "1a", 0.0556, 0.5099, 0.2845], ["C", "1a", 0.0915, 0.5974, 0.5383], ["C", "1a", 0.1241, 0.946, 0.6521], ["C", "1a", 0.161, 0.3978, 0.6781], ["C", "1a", 0.1742, 0.3374, 0.0717], ["C", "1a", 0.2023, 0.0619, 0.2537], ["C", "1a", 0.2247, 0.7308, 0.7717], ["C", "1a", 0.2588, 0.2195, 0.2264], ["C", "1a", 0.2886, 0.8217, 0.6913], ["C", "1a", 0.3243, 0.5949, 0.5044], ["C", "1a", 0.3403, 0.2313, 0.1179], ["C", "1a", 0.375, 0.3091, 0.6503], ["C", "1a", 0.4353, 0.233, 0.2863], ["C", "1a", 0.4717, 0.3022, 0.5465], ["C", "1a", 0.5062, 0.4673, 0.5117], ["C", "1a", 0.5315, 0.2007, 0.7088], ["C", "1a", 0.5628, 0.1458, 0.0772], ["C", "1a", 0.6127, 0.601, 0.1797], ["C", "1a", 0.6489, 0.0142, 0.5075], ["C", "1a", 0.6519, 0.652, 0.2653], ["C", "1a", 0.6539, 0.2058, 0.9887], ["C", "1a", 0.6929, 0.157, 0.5485], ["C", "1a", 0.696, 0.0082, 0.1242], ["C", "1a", 0.7184, 0.114, 0.6572], ["C", "1a", 0.7835, 0.5145, 0.112], ["C", "1a", 0.8403, 0.8902, 0.777], ["C", "1a", 0.8708, 0.6345, 0.3001], ["C", "1a", 0.8716, 0.1354, 0.9509], ["C", "1a", 0.8928, 0.1949, 0.4927], ["C", "1a", 0.8977, 0.9838, 0.6947], ["C", "1a", 0.9126, 0.9329, 0.0851], ["C", "1a", 0.9848, 0.4131, 0.1353], ["H", "1a", 0.094, 0.3827, 0.7526], ["H", "1a", 0.1739, 0.0147, 0.5885], ["H", "1a", 0.1837, 0.3623, -0.0053], ["H", "1a", 0.2184, 0.5153, 0.3078], ["H", "1a", 0.3534, 0.2704, 0.5021], ["H", "1a", 0.3556, 0.7084, 0.4707], ["H", "1a", 0.463, 0.7928, 0.6589], ["H", "1a", 0.4423, 0.6462, 0.1564], ["H", "1a", 0.5014, 0.1881, 0.7864], ["H", "1a", 0.508, 0.7315, 0.3044], ["H", "1a", 0.5553, 0.3125, 0.9516], ["H", "1a", 0.6311, 0.9573, 0.1916], ["H", "1a", 0.677, 0.4826, 0.489], ["H", "1a", 0.6662, 0.9149, 0.81], ["H", "1a", 0.7507, 0.5321, 0.0367], ["H", "1a", 0.8373, 0.5434, 0.6406], ["H", "1a", 0.8878, 0.7336, 0.3413], ["H", "1a", 0.8972, 0.3139, 0.2771], ["H", "1a", 0.9446, 0.1835, 0.8844], ["H", "1a", 0.9562, 0.6883, 0.8764], ["H", "1a", 0.9616, 0.6907, 0.5051], ["H", "1a", 1.0143, 0.8267, 0.1214], ["O", "1a", 0.317, 0.0099, 0.8961], ["O", "1a", 0.3229, 0.5007, 0.8711], ["O", "1a", 0.3342, 0.7974, 0.9947], ["O", "1a", 0.5953, 0.5815, 0.7835], ["N", "1a", 0.0503, 0.2223, 0.4472], ["N", "1a", 0.1558, 0.9387, 0.2748], ["N", "1a", 0.2321, 0.9309, 0.9615], ["N", "1a", 0.3926, 0.5961, 0.8113], ["N", "1a", 0.5777, 0.2415, 0.3323], ["N", "1a", 0.6066, 0.9011, 0.4798]], "relaxed_in": "r²SCAN+rVV10", "starting_structure": "a measured one from the Crystallography Open Database"}, "values": {"r²SCAN_gap_without_the_coupling_eV": 1.33, "r²SCAN_gap_with_the_coupling_eV": 1.33, "valence_top_at": "zone-boundary point k = (0.5, 0, 0.5)", "conduction_bottom_at": "zone-boundary point k = (0.5, 0, 0)", "valence_spin_splitting_meV": 0, "valence_spin_splitting_coefficient_α_eV_Å": "under 0.05", "conduction_spin_splitting_meV": 0, "conduction_spin_splitting_coefficient_α_eV_Å": "under 0.05"}, "ground_state": {"method": "r²SCAN+rVV10", "program": "dft", "energy_above_hull_meV_per_atom": 413, "magnetic_order": "none"}, "notes_on_the_results": {"notes": ["Without the coupling, neither edge is a threefold level that lies clear of the other bands, so no split-off energy is given.", "Spins at the valence edge: the band's two branches lie within 1 meV of each other. Near the zone-boundary point k = (0.5, 0, 0.5) they have no splitting that is linear in k, or one with a coefficient under 0.05 eV Å.", "Spins at the conduction edge: the band's two branches lie within 1 meV of each other. Near the zone-boundary point k = (0.5, 0, 0) they have no splitting that is linear in k, or one with a coefficient under 0.05 eV Å.", "The remaining notes are on the crystal's structure and ground state.", "In our tests on crystals of molecules, so narrow a gap in r²SCAN+rVV10 was typically 25 to 40% narrower than HSE06's, which may itself be too narrow."]}, "run_times": {"this_property": ["r²SCAN single point, 2 runs (68 atoms): 10 s (16 k-points) and 60 s (72 k-points) on 16 vCPUs (Intel Xeon).", "r²SCAN single point with band energies, 2 runs (68 atoms, 16 k-points): 19 s (bands at 14 k-points) and 63 s (bands at 71 k-points) on 16 vCPUs (Intel Xeon).", "r²SCAN+SOC single point with band energies (68 atoms, 16 k-points, with a search for the band edges over many further k-points): 5.2 min on 16 vCPUs (Intel Xeon).", "Together these used 2.1 vCPU-hours."]}}